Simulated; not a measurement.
{"formula": "Ba3La3MgTe8", "space_group": "R-3m", "property": "plasma frequency and Fermi velocity", "method": {"name": "r²SCAN+rVV10", "program": "The DFT code and BoltzTraP2 26.3.1", "known_error": "In our tests on 28 metals, its plasma frequencies missed the measured ones by 13% in the median and were mostly too high, most of all in the magnets Fe and FeSn, at 1.7 and 2.6 times the measured."}, "notes": ["BoltzTraP2 interpolated the bands from 288 irreducible k-points. The sums over the Fermi surface are at 300 K, without spin–orbit coupling. The plasma frequency is Drude's, unscreened. All electrons are taken to have one mean free path λ, which isn't calculated. Correlations that make electrons heavier are left out."], "values": {"plasma_frequency_eV": 1.94, "rms_fermi_velocity_1e5_m_per_s": 4.47, "resistivity_times_mean_free_path_1e-16_ohm_m2": 58.7, "lowest_plasma_frequency_eV": 1.93, "highest_plasma_frequency_eV": 1.94, "resistivity_times_mean_free_path_along_best_axis_1e-16_ohm_m2": 57.7, "resistivity_times_mean_free_path_along_worst_axis_1e-16_ohm_m2": 59.3}, "structure": {"cell": {"a": 9.252, "c": 23.919}, "sites": [["Ba", "9d", 0.5, 0, 0.5], ["La", "9e", 0.5, 0, 0], ["Mg", "3a", 0, 0, 0], ["Te", "6c", 0, 0, 0.2564], ["Te", "18h", 0.1604, 0.8396, 0.0725]], "relaxed_in": "r²SCAN+rVV10", "starting_structure": "a calculated one from the Alexandria database"}, "ground_state": {"method": "r²SCAN+rVV10", "program": "dft", "energy_above_hull_meV_per_atom": 82, "magnetic_order": "none"}, "notes_on_the_results": {"notes": ["The plasma frequency is 1.93 eV in the ab plane and 1.94 along c, with a root mean square of 1.94. On their own k-mesh, these sums have 0.28 states per eV and atom at the Fermi level.", "The resistivity times λ is 59.3 × 10⁻¹⁶ Ω m² in the ab plane and 57.7 along c, with a harmonic mean of 58.7.", "The remaining notes are on the crystal's structure and ground state.", "The ground state's Fermi level lies about 0.4 eV above a gap of about 1.3 eV, with 1 electron between them for every 15 atoms."]}, "run_times": {"this_property": ["r²SCAN+rVV10 single point with band energies, 7 runs (15 atoms, 108 k-points): from 18 s (bands at 44 k-points) to 2.6 min (bands at 320 k-points) on 16 vCPUs (Intel Xeon), summing to 9.2 min.", "BoltzTraP2, band interpolation and Boltzmann transport, 4 runs (15 atoms, 3 bands): from 2 s (19 irreducible k-points) to 3 s (288 irreducible k-points) on 4 vCPUs (AMD EPYC), summing to 9 s.", "Together these used 2.5 vCPU-hours."]}}